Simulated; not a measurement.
{"molecule": "AsH2(NHtBu)", "what": "The cross section and rate for the ionisation of (tert-butylamino)arsine by electrons, with its polarisability, in the gas", "formula": "C4H12AsN", "ligands": {"NHtBu": "tert-butylamido"}, "about": "Each species is calculated as one molecule in vacuum, in its lowest form found. Molecules are chosen to fill series, and some have never been made.", "series": ["The ions of MH2(NHtBu), in the gas", "The ions of As(NHtBu)X2, in the gas", "The ions of AsH2X, in the gas"], "method": {"structure": "The lowest form found of the neutral, a singlet, from starts that the learned potential OrbMol-v2 proposed. It was relaxed in ωB97X-D3(BJ), in PySCF.", "cross_section": "The binary-encounter-Bethe (BEB) model of Kim and Rudd (Phys. Rev. A 50, 3954), a formula with no fitted constant, on the binding and kinetic energies of Hartree–Fock orbitals from PySCF 2.15.1. Those are in def2-TZVP. The level with the largest share (71%) of the orbital that ωB97X-D3(BJ)'s ion lacks is moved to ωB97M-V's vertical ionisation energy, as is any that lies above that, and the others keep Hartree–Fock's energies, which are often too deep. The rates depend strongly on those levels, so they're rougher than the peak. It's the total over all the ions that a collision gives, but leaves out excitation followed by autoionisation. Orbitals of like energies are listed together. Atoms beyond Ne have that basis uncontracted, and SBKJC core potentials, after Huo and Kim (Chem. Phys. Lett. 319, 576). Ionisation from those cores is left out.", "on_G₀W₀'s_levels": "The same sum, on ωB97X-D3(BJ)'s orbitals in that basis, with their binding energies from PySCF's G₀W₀ (density-fitted, by analytic continuation), and with no level moved. Each estimates a band of the photoelectron spectrum, without spin–orbit coupling, though beyond about 20 eV a real band often breaks up into satellites. Levels that DFT puts deeper than 40 eV only keep DFT's energies, and are marked so. A level's make-up is Löwdin's, in the free atoms' orbitals.", "dipole_and_polarisability": "ωB97M-V without its VV10 term, in PySCF, with all electrons in x2c-TZVPPall and diffuse functions. The polarisability is the electronic part alone, from the dipole in small static fields."}, "checks_against_measurements": ["On 13 measured peak cross sections of main-group molecules (etchants, CO2 and halides of Si, Ga, Ge and Sn), BEB on Hartree–Fock's levels is off by a mean of 1.54 Å² (20.6%), and it misses the limits that were set beforehand (20% in values, 50% in their differences, and 85% of those with the right sign). Its mean signed error is -9.8%, and its largest is 3.71 Å². Its differences between related molecules are 38% off, and 10 of the 11 that are clearly not zero have the right sign. On those 13, BEB on G₀W₀'s levels is off by 22.7%, and misses the limits too. On 7 more (alcohols, oxides of nitrogen and C2H2), which are too few to judge, the two are off by 12.5% and 20.6%, or 16.1% and 19.5% with a rough value for SiMe4.", "The rates, and the cross sections away from the peak, aren't checked.", "On 240 measured photoelectron bands up to 20 eV, of 50 small closed-shell molecules with no metal (matched in order), G₀W₀ is off by a mean of 0.24 eV (1.6%) and at most 1.0 eV, which passes the limit of 3% that was set beforehand. On 58 measured first bands of closed shells, many with heavy atoms, G₀W₀ is off by a mean of 0.15 eV (1.3%) and at most 0.5 eV, which passes the limit of 3% that was set beforehand. Radicals' aren't checked.", "On 16 measured polarisabilities (of hydrides, halides, three metallocenes and OsO4), ωB97M-V is off by a mean of 0.31 Å³ (3.6%), which passes the limit of 6% that was set beforehand, as do its trends. It had no case like this one, so this counts as unchecked."], "vertical_ionisation_energy_eV": {"ωB97M-V": 8.71, "PBE0-D3(BJ)": 8.54, "r²SCAN-D4": 8.45, "B2GP-PLYP-D3(BJ)": 8.72, "CCSD(T)": 8.8}, "Hartree–Fock_orbitals_[binding_eV,kinetic_eV,electrons]": [[9.8, 21.5, 2], [10.1, 37.0, 2, "moved to the ionisation energy"], [12.4, 35.0, 2], [12.9, 29.8, 2], [13.4, 24.1, 2], [13.7, 31.8, 2], [14.1, 29.1, 4], [14.9, 26.0, 2], [15.4, 27.0, 2], [16.5, 26.6, 4], [17.4, 29.2, 2], [20.2, 34.3, 2], [22.3, 19.3, 2], [25.4, 34.4, 4], [28.1, 38.8, 2], [32.3, 42.7, 2], [305.5, 435.9, 8], [422.9, 601.9, 2]], "BEB_cross_section_Å²": {"10 eV": 0.251, "12 eV": 0.943, "15 eV": 2.51, "20 eV": 6.37, "30 eV": 12.0, "50 eV": 16.6, "70 eV": 17.4, "100 eV": 16.8, "200 eV": 13.2, "500 eV": 7.62, "1000 eV": 4.59}, "its_peak": {"eV": 72, "Å²": 17.4}, "BEB_rate_coefficient_for_Maxwellian_electrons_m³_per_s": {"kT = 2 eV": {"value": 5.1e-16, "with_the_methods'_highest_and_lowest_ionisation_energies": [4.9e-16, 5.6e-16]}, "kT = 3 eV": {"value": 3.8e-15, "with_the_methods'_highest_and_lowest_ionisation_energies": [3.7e-15, 4e-15]}, "kT = 5 eV": {"value": 2.4e-14, "with_the_methods'_highest_and_lowest_ionisation_energies": [2.3e-14, 2.4e-14]}, "kT = 10 eV": {"value": 1.2e-13, "with_the_methods'_highest_and_lowest_ionisation_energies": [1.2e-13, 1.2e-13]}}, "on_G₀W₀'s_levels": {"G₀W₀_levels_[binding_eV,kinetic_eV,electrons,make-up]": [[9.0, 41.9, 2, "68% N 2p"], [9.7, 19.1, 2, "62% As 4p"], [11.6, 35.9, 2, "63% C 2p, 21% H 1s"], [12.1, 33.0, 2, "63% C 2p, 28% H 1s"], [12.7, 22.4, 2, "43% H 1s, 28% As 4p"], [12.9, 32.1, 2, "42% C 2p, 30% H 1s"], [13.3, 29.6, 4, "48% C 2p, 39% H 1s"], [14.1, 26.1, 2, "53% C 2p, 34% H 1s"], [14.4, 27.2, 2, "39% C 2p, 32% H 1s"], [15.3, 27.3, 4, "58% C 2p, 24% H 1s"], [16.1, 29.6, 2, "55% C 2p, 22% H 1s"], [18.3, 36.2, 2, "29% H 1s, 22% C 2p"], [20.0, 19.9, 2, "44% As 4s, 26% H 1s"], [22.4, 34.9, 4, "46% C 2s, 32% H 1s"], [24.4, 38.9, 2, "37% C 2s, 20% H 1s"], [27.5, 42.9, 2, "37% N 2s, 29% C 2s"], [279.6, 435.5, 8, "99% C 1s", "DFT's"], [391.8, 601.4, 2, "100% N 1s", "DFT's"]], "BEB_cross_section_Å²": {"10 eV": 0.195, "12 eV": 0.903, "15 eV": 2.98, "20 eV": 7.41, "30 eV": 13.7, "50 eV": 18.4, "70 eV": 19.2, "100 eV": 18.4, "200 eV": 14.3, "500 eV": 8.22, "1000 eV": 4.94}, "its_peak": {"eV": 70, "Å²": 19.2}, "BEB_rate_coefficient_for_Maxwellian_electrons_m³_per_s": {"kT = 2 eV": 5.3e-16, "kT = 3 eV": 4.2e-15, "kT = 5 eV": 2.7e-14, "kT = 10 eV": 1.4e-13}, "agreement": "Its first level, at 8.98 eV, is 3% above ωB97M-V's vertical ionisation energy. Its peak is 10% above that on Hartree–Fock's levels, and its rate at kT = 3 eV is 11% above theirs."}, "in_ωB97M-V": {"dipole_moment_D": 1.04, "mean_polarisability_Å³": 13.6}, "atoms_in_ωB97X-D3(BJ)_Å": "As 0.000 0.000 0.000; H 0.771 -1.009 -0.856; H -0.075 -0.966 1.172; C -1.639 -1.765 -2.571; C -2.269 -1.459 -1.204; C -3.776 -1.226 -1.372; C -2.038 -2.627 -0.243; N -1.717 -0.223 -0.613; H -0.550 -1.906 -2.481; H -1.820 -0.937 -3.276; H -2.064 -2.683 -3.008; H -4.263 -2.105 -1.823; H -4.245 -1.022 -0.397; H -3.966 -0.362 -2.032; H -0.967 -2.860 -0.141; H -2.438 -2.390 0.755; H -2.543 -3.531 -0.618; H -1.981 0.587 -1.159", "run_times": ["ωB97X-D3(BJ) relaxations of a neutral species, with its vibrations, and its single points in four functionals and with spin–orbit coupling, and its ions at that structure, its Hartree–Fock orbitals and its dipole in small fields, in PySCF (18 atoms): 663 s on 8 vCPUs (AMD EPYC).", "ωB97X-D3(BJ) single points of a neutral and its cation, with the neutral's Hartree–Fock orbitals and G0W0 levels, in PySCF (18 atoms): 144 s on 4 vCPUs (AMD EPYC)."]}